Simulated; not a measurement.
{"material": "amorphous SiO₂/largely crystalline HfO₂ with an oxide layer of 75% Ti and 25% Te", "family": "dipole layers between amorphous silica and largely crystalline hafnia", "design": {"dopant": "Ti", "codopant": "Te", "share": 25}, "added_cations_1e14_per_cm2": {"Te": 1.81, "Ti": 5.44}, "method": "Learned potentials made this structure. NEP89 quenched the two films, and PET-MAD relaxed them, and then, with every mass set to 25 u, melted the middle of the stack at 5000 K, held it at 3200 K for 4.5 ps, cooled it to 1400 K in 9 ps and then to 100 K, and relaxed it. r²SCAN at 500 eV (PAW, Γ point, dipole correction) then relaxed it for up to 12 steps, towards 0.12 eV/Å. Atoms tagged 0 stayed where the potentials put them, and those tagged 2 moved as one body. The undoped stacks' and crystalline oxides' values were calculated beforehand in the DFT code, with the same PAW files. A threshold shift is the vacuum step of a blank, which is the same stack with a layer of HfO₂, less this stack's.", "check_against_measurements": "This method missed its check: for six elements, differences between mean shifts were 0.32 V off, where 0.25 was allowed and predicting no change gives 0.44. That supports a large change's direction, and not its size. The other quantities are unchecked. No measured shift was compared for Te. Measured with Ti alone, in other stacks: about +0.25 V for 1 nm of its oxide (Maeng et al., Applied Physics Letters 96, 082905, 2010).", "limits": "There is no silicon channel, gate metal or fixed charge, and the layer was put at the interface by hand. The potentials have no explicit long-range electrostatics. PET-MAD's energies favour large dipoles more than r²SCAN's do, so it probably exaggerates differences between layers. The slab's free faces can set its gap. The melt's height is fixed by an assumed volume for each oxide, which the added thickness mostly repeats.", "note": "This is one small glass. Its step scatters from glass to glass by 0.6 to 1.2 V, depending on the layer, so only the mean of many is a prediction. A state's shares are as the DFT code divides it among the atoms, and another division would give other shares.", "zero_of_the_shifts": "The blank only adds HfO₂ to HfO₂, which should shift nothing, yet its vacuum step lies 0.26 ± 0.05 V from that of the stack with no layer, for an unknown cause. So the zero of these shifts is unsure by about that much, and those from the blank were mostly more negative than the measured ones.", "threshold_shift_of_all_cells_V": {"mean": -0.373, "standard_error": 0.063, "cells": 126, "mean_from_the_stack_with_no_layer": -0.104}, "r2SCAN": {"vacuum_step_hafnia_less_silica_eV": 0.486, "slab_gap_eV": 3.052, "highest_filled_state_shares": {"O": 0.73, "Si": 0.03, "Hf": 0.0, "Ti": 0.02, "Te": 0.22}, "lowest_empty_state_shares": {"O": 0.2, "Si": 0.0, "Hf": 0.02, "Ti": 0.78, "Te": 0.0}, "threshold_shift_V": -2.079, "largest_force_left_eV_per_angstrom": 0.088, "dopants": {"Te": {"effective_coordination_number": 3.37, "oxygen_bond_angstrom": 1.915, "share_of_its_oxygens_on_Si": 0.57, "share_of_its_oxygens_on_Hf": 0.14}, "Ti": {"effective_coordination_number": 4.3, "oxygen_bond_angstrom": 1.868, "share_of_its_oxygens_on_Si": 0.42, "share_of_its_oxygens_on_Hf": 0.42}}, "Si_O_Si_bridges": 38, "oxygens_on_one_Si": 19, "O_O_bonds": 0}, "structure_from_the_learned_potentials": {"cell_angstrom": [10.5, 10.5, 29.0], "elements": "O O O Si O O Si O O Si Si Si O O Si Si O Si O Si O Si Si Si O O Si O Si O O O Si Si O O Si O O Si O O Si O O O O O O O O O O Si O Si Si O O Si O O O O O O O O Si O O O O O O O Hf Hf Hf Hf Hf Hf O Hf O Hf O O O O Hf O Hf O O O Hf O O Hf O O O O O O Hf Hf O O O O Hf Hf O O O O O O O O O O Hf O O O O O Hf Hf Hf Hf O Hf O Hf O O O O O Hf O O Ti O Te Ti O Te O O O O O O Ti Ti O O O Ti Ti O O O", "tags": "100100001000001110111101111100100010100001000010111100110001100001110101211222212111111212221122221122111111212121212111212221212211222212121221111111111111111111111111", "positions_angstrom": [[9.974, 5.502, 16.49], [1.394, 6.51, 7.331], [8.62, 4.161, 5.073], [0.953, 5.609, 10.312], [8.257, 10.079, 8.613], [5.277, 7.773, 5.545], [3.845, 8.242, 6.113], [9.301, 0.424, 6.512], [4.985, 7.968, 10.258], [4.896, 7.31, 8.824], [1.675, 0.043, 8.699], [8.517, 4.153, 8.201], [9.757, 8.275, 7.245], [2.667, 0.768, 7.662], [7.413, 0.542, 9.654], [4.799, 2.041, 16.338], [3.671, 1.388, 15.374], [6.628, 7.547, 6.399], [4.488, 5.74, 9.199], [1.575, 8.251, 15.986], [4.149, 10.131, 11.633], [8.084, 5.686, 13.682], [4.367, 3.67, 6.116], [5.42, 9.225, 11.221], [8.426, 0.802, 10.882], [10.315, 4.529, 10.679], [8.744, 4.688, 11.077], [1.085, 5.224, 14.291], [2.022, 5.938, 5.948], [6.277, 7.185, 7.966], [6.217, 10.115, 10.148], [3.202, 4.806, 5.982], [3.911, 0.792, 6.651], [8.727, 9.536, 7.163], [6.604, 1.996, 9.308], [3.847, 7.892, 7.717], [10.392, 4.669, 15.191], [3.892, 2.138, 5.693], [4.679, 3.568, 7.705], [0.535, 7.675, 8.051], [0.061, 2.708, 6.242], [8.148, 3.374, 11.786], [7.195, 4.681, 5.744], [7.486, 8.92, 6.331], [1.434, 8.998, 8.295], [0.747, 5.16, 5.231], [6.699, 1.086, 13.3], [3.81, 9.864, 5.87], [0.304, 6.867, 9.468], [6.288, 8.914, 12.554], [8.222, 6.945, 14.668], [2.82, 7.408, 16.72], [7.202, 4.192, 7.282], [10.064, 4.243, 5.893], [8.482, 5.928, 12.091], [3.649, 4.418, 9.335], [5.148, 2.332, 8.634], [7.341, 6.294, 5.682], [0.371, 0.977, 8.498], [3.237, 10.404, 14.942], [2.184, 0.141, 10.187], [2.702, 7.331, 5.359], [9.688, 4.899, 7.344], [8.979, 2.593, 8.318], [5.714, 4.137, 5.266], [1.647, 6.109, 11.635], [2.095, 4.679, 9.446], [8.082, 4.847, 9.586], [9.943, 1.676, 7.366], [3.718, 5.383, 13.782], [5.21, 1.019, 7.647], [3.302, 7.865, 12.538], [9.942, 0.875, 23.927], [9.05, 4.501, 14.244], [1.178, 1.656, 18.328], [1.192, 3.268, 21.911], [2.945, 4.686, 22.392], [1.192, 2.023, 23.498], [8.198, 7.268, 23.502], [9.994, 5.591, 18.516], [6.444, 4.687, 22.391], [4.629, 3.09, 19.736], [2.245, 9.793, 16.071], [8.205, 8.26, 19.802], [2.985, 1.884, 20.09], [2.816, 0.461, 18.65], [6.388, 4.332, 20.29], [8.204, 8.517, 21.919], [9.884, 9.691, 20.275], [1.194, 5.796, 22.111], [9.945, 9.932, 22.405], [1.196, 8.517, 21.918], [1.178, 3.112, 19.784], [9.818, 7.131, 20.013], [9.948, 8.564, 23.881], [2.944, 8.566, 23.875], [8.194, 2.021, 23.497], [2.942, 3.318, 23.867], [1.106, 6.83, 18.441], [6.472, 5.625, 18.729], [9.943, 3.317, 23.872], [4.693, 0.547, 22.108], [10.012, 0.521, 16.415], [1.199, 9.662, 18.473], [4.152, 1.995, 17.854], [2.992, 7.197, 20.012], [4.7, 8.398, 19.822], [8.519, 8.102, 16.256], [4.695, 5.8, 22.104], [10.136, 4.496, 20.246], [6.441, 3.317, 23.862], [4.609, 9.446, 14.97], [2.942, 9.934, 22.401], [6.633, 0.167, 18.16], [2.948, 6.123, 23.92], [6.495, 7.088, 20.1], [8.196, 0.544, 22.112], [9.772, 2.016, 19.962], [6.299, 1.864, 19.578], [4.518, 9.732, 18.199], [2.943, 0.877, 23.923], [8.137, 6.863, 18.009], [1.191, 0.545, 22.114], [4.691, 3.274, 21.908], [6.443, 9.935, 22.4], [2.943, 4.471, 20.231], [6.445, 6.124, 23.919], [6.473, 9.657, 20.089], [8.199, 3.268, 21.91], [8.196, 5.797, 22.108], [10.008, 0.483, 18.559], [2.889, 5.82, 18.542], [4.692, 2.023, 23.492], [4.697, 7.27, 23.498], [9.944, 6.122, 23.924], [9.945, 4.683, 22.396], [5.144, 3.508, 15.765], [1.195, 7.269, 23.503], [4.196, 2.986, 9.86], [6.446, 8.566, 23.872], [3.005, 9.697, 20.293], [4.695, 8.522, 21.916], [6.441, 0.877, 23.921], [1.119, 8.248, 19.859], [8.429, 9.506, 18.143], [6.085, 1.048, 16.401], [4.823, 8.05, 16.594], [0.152, 3.084, 15.641], [9.16, 1.892, 15.539], [8.04, 2.826, 19.664], [1.338, 4.414, 18.247], [2.384, 9.441, 11.963], [10.494, 8.272, 16.386], [9.493, 1.438, 13.677], [8.211, 1.529, 18.188], [4.827, 7.042, 18.248], [8.129, 4.268, 18.49], [6.579, 5.086, 13.677], [5.15, 5.048, 14.756], [8.184, 1.696, 12.433], [6.458, 8.754, 16.916], [1.613, 7.808, 14.43], [2.465, 0.059, 13.537], [2.25, 6.406, 13.382], [6.368, 9.956, 14.093], [4.714, 4.594, 18.34], [5.397, 6.542, 15.779], [7.844, 9.586, 14.93]]}, "structure_after_r2SCAN": {"cell_angstrom": [10.5, 10.5, 29.0], "elements": "O O O Si O O Si O O Si Si Si O O Si Si O Si O Si O Si Si Si O O Si O Si O O O Si Si O O Si O O Si O O Si O O O O O O O O O O Si O Si Si O O Si O O O O O O O O Si O O O O O O O Hf Hf Hf Hf Hf Hf O Hf O Hf O O O O Hf O Hf O O O Hf O O Hf O O O O O O Hf Hf O O O O Hf Hf O O O O O O O O O O Hf O O O O O Hf Hf Hf Hf O Hf O Hf O O O O O Hf O O Ti O Te Ti O Te O O O O O O Ti Ti O O O Ti Ti O O O", "tags": "100100001000001110111101111100100010100001000010111100110001100001110101211222212111111212221122221122111111212121212111212221212211222212121221111111111111111111111111", "positions_angstrom": [[9.894, 5.843, 16.364], [1.394, 6.51, 7.331], [8.62, 4.161, 5.073], [0.955, 5.678, 10.339], [8.257, 10.079, 8.613], [5.277, 7.773, 5.545], [3.845, 8.242, 6.113], [9.301, 0.424, 6.512], [5.01, 7.987, 10.247], [4.896, 7.31, 8.824], [1.675, 0.043, 8.699], [8.517, 4.153, 8.201], [9.757, 8.275, 7.245], [2.667, 0.768, 7.662], [7.443, 0.555, 9.668], [4.814, 2.333, 16.166], [3.664, 1.743, 15.183], [6.628, 7.547, 6.399], [4.478, 5.744, 9.205], [1.554, 8.609, 15.799], [4.148, 10.207, 11.488], [8.056, 5.986, 13.546], [4.367, 3.67, 6.116], [5.416, 9.247, 11.242], [8.497, 0.911, 10.83], [10.327, 4.613, 10.765], [8.74, 4.822, 11.062], [1.083, 5.543, 14.269], [2.022, 5.938, 5.948], [6.277, 7.185, 7.966], [6.296, 10.099, 10.194], [3.202, 4.806, 5.982], [3.911, 0.792, 6.651], [8.727, 9.536, 7.163], [6.599, 1.996, 9.308], [3.847, 7.892, 7.717], [10.344, 4.98, 15.101], [3.892, 2.138, 5.693], [4.679, 3.568, 7.705], [0.535, 7.675, 8.051], [0.061, 2.708, 6.242], [8.083, 3.538, 11.767], [7.195, 4.681, 5.744], [7.486, 8.92, 6.331], [1.434, 8.998, 8.295], [0.747, 5.16, 5.231], [6.676, 1.253, 13.177], [3.81, 9.864, 5.87], [0.268, 6.877, 9.449], [6.252, 9.022, 12.614], [8.192, 7.263, 14.498], [2.794, 7.774, 16.533], [7.202, 4.192, 7.282], [10.064, 4.243, 5.893], [8.47, 6.148, 11.95], [3.632, 4.434, 9.385], [5.148, 2.332, 8.634], [7.341, 6.294, 5.682], [0.371, 0.977, 8.498], [3.222, 10.75, 14.779], [2.141, 0.192, 10.189], [2.702, 7.331, 5.359], [9.688, 4.899, 7.344], [8.979, 2.593, 8.318], [5.714, 4.137, 5.266], [1.705, 6.29, 11.578], [2.083, 4.715, 9.49], [8.12, 4.91, 9.55], [9.943, 1.676, 7.366], [3.685, 5.516, 13.684], [5.21, 1.019, 7.647], [3.425, 8.02, 12.532], [9.926, 1.198, 23.763], [9.038, 4.816, 14.114], [1.168, 1.968, 18.184], [1.177, 3.591, 21.747], [2.93, 5.009, 22.229], [1.177, 2.346, 23.335], [8.183, 7.591, 23.338], [9.977, 5.924, 18.391], [6.429, 5.01, 22.228], [4.621, 3.412, 19.576], [2.187, 10.166, 15.88], [8.181, 8.582, 19.648], [2.984, 2.207, 19.915], [2.807, 0.777, 18.489], [6.371, 4.65, 20.122], [8.188, 8.84, 21.756], [9.865, 10.012, 20.104], [1.179, 6.119, 21.948], [9.93, 10.255, 22.241], [1.18, 8.84, 21.755], [1.164, 3.429, 19.626], [9.798, 7.459, 19.855], [9.933, 8.887, 23.718], [2.928, 8.889, 23.711], [8.178, 2.344, 23.333], [2.926, 3.641, 23.704], [1.098, 7.148, 18.289], [6.451, 5.952, 18.576], [9.927, 3.64, 23.709], [4.678, 0.87, 21.944], [10.019, 0.851, 16.281], [1.194, 9.975, 18.306], [4.184, 2.28, 17.683], [2.982, 7.516, 19.849], [4.678, 8.719, 19.67], [8.52, 8.392, 16.11], [4.68, 6.123, 21.94], [10.117, 4.812, 20.087], [6.426, 3.64, 23.699], [4.557, 9.768, 14.849], [2.926, 10.257, 22.237], [6.629, 0.499, 18.005], [2.933, 6.446, 23.757], [6.469, 7.408, 19.948], [8.18, 0.867, 21.949], [9.754, 2.338, 19.794], [6.293, 2.183, 19.412], [4.498, 10.023, 18.017], [2.928, 1.2, 23.76], [8.1, 7.188, 17.867], [1.176, 0.868, 21.95], [4.676, 3.597, 21.745], [6.428, 10.258, 22.237], [2.924, 4.791, 20.06], [6.43, 6.447, 23.756], [6.455, 9.98, 19.904], [8.184, 3.591, 21.747], [8.181, 6.12, 21.945], [9.995, 0.799, 18.408], [2.865, 6.124, 18.4], [4.677, 2.346, 23.329], [4.681, 7.593, 23.335], [9.929, 6.445, 23.761], [9.93, 5.006, 22.233], [5.229, 3.8, 15.65], [1.18, 7.592, 23.339], [4.186, 2.988, 9.854], [6.431, 8.889, 23.709], [2.993, 10.021, 20.126], [4.679, 8.845, 21.753], [6.426, 1.2, 23.757], [1.108, 8.57, 19.698], [8.398, 9.823, 17.972], [6.08, 1.308, 16.194], [4.79, 8.366, 16.456], [0.098, 3.4, 15.543], [9.133, 2.194, 15.419], [8.025, 3.163, 19.516], [1.313, 4.729, 18.087], [2.402, 9.547, 11.94], [10.486, 8.596, 16.223], [9.514, 1.696, 13.594], [8.195, 1.858, 18.012], [4.813, 7.371, 18.088], [8.11, 4.592, 18.34], [6.555, 5.385, 13.517], [5.158, 5.332, 14.637], [8.187, 1.839, 12.357], [6.443, 9.075, 16.656], [1.595, 8.149, 14.239], [2.512, 0.365, 13.335], [2.279, 6.632, 13.328], [6.389, 10.176, 14.078], [4.698, 4.916, 18.175], [5.346, 6.834, 15.63], [7.959, 9.916, 14.796]]}, "run_times": ["melt and quench of 2 cells with the learned potential PET-MAD, 64 runs (168 atoms): 2,744 to 5,994 s each on 4 vCPUs (AMD EPYC, Intel Xeon).", "r²SCAN relaxation, 128 runs (168 atoms): 97 to 1,153 s each on 16 vCPUs (AMD EPYC, Intel Xeon).", "HSE06 single point, 4 runs (168 atoms): 422 to 689 s each on 16 vCPUs (AMD EPYC, Intel Xeon)."]}